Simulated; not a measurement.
{"formula": "TlIn2UCl8", "space_group": "P2/m", "property": "effective masses", "method": {"name": "r²SCAN+rVV10 without spin–orbit coupling or phonons, as the bare bands' conductivity masses, averaged over each edge's carriers at 300 K", "program": "The DFT code and BoltzTraP2 26.3.1"}, "notes": ["A carrier's mass is the harmonic mean over directions.", "The distance to the next band is the least at one k-point, among the states within 0.1 eV of the edge.", "A density-of-states mass is that of one band with both spins which would hold as many carriers.", "The moments are held in their order, which a real crystal may have lost at 300 K. Another order, even of nearly the same energy, can halve or double a heavy mass.", "In reality an actinide's 5f bands are much changed by spin–orbit coupling and by correlation, which are left out, so the figures for any edge that is made of them are only a rough guide.", "Coordinates of k are in the reciprocal axes of the conventional cell.", "The remaining notes are on the crystal's structure and ground state.", "A partly filled 5f shell has several states in r²SCAN, and a calculation can end in one that is up to 0.1 eV per atom above the lowest, with another gap and another ranking of the magnetic orders. In our tests against measurement, r²SCAN bound uranium's fluorides and chlorides too strongly, by 0.06 to 0.24 eV per atom, and most at its highest valences.", "The ground state's moments on uranium are the spins alone, without the orbital moments that spin–orbit coupling brings. The real moments on uranium, and their order, may be quite different, or they may vanish.", "r²SCAN puts the filled 5f levels of uranium too high and the empty ones too low, so the real gap may be much wider than r²SCAN's, as it was by 1.5 to 2 eV in our tests of three dioxides.", "r²SCAN+rVV10 can choose the wrong magnetic order, or give one to a crystal that really has none."], "caution": "Some of these results are doubtful; see the notes after them.", "structure": {"cell": {"a": 5.811, "b": 9.322, "c": 7.331, "beta": 106.23}, "sites": [["Tl", "1a", 0, 0, 0], ["In", "2l", 0.5, 0.2251, 0.5], ["U", "1b", 0, 0.5, 0], ["Cl", "2m", 0.541, 0, 0.2591], ["Cl", "2n", 0.4253, 0.5, 0.205], ["Cl", "4o", 0.0585, 0.2996, 0.7771]], "relaxed_in": "r²SCAN+rVV10", "starting_structure": "a calculated one from the Alexandria database"}, "values": {"electron_mass_mₑ": 6.0, "electron_masses_by_direction_mₑ": {"at 9° from [101]": 3.3, "at 5° from [10−1]": 6.0, "along b": 35}, "electron_mass_within_layers_mₑ": 6.1, "electron_density_of_states_mass_mₑ": 4.6, "effective_density_of_conduction_states_at_300_K_per_cm3": 2.5e+20, "conduction_bottom_at": "zone-boundary point k = (0.5, 0.5, −0.5)", "distance_to_the_next_conduction_band_of_its_spin_eV": 0.01, "distance_to_the_conduction_bottom_of_the_other_spin_eV": 0.46, "hole_mass_mₑ": 6.0, "hole_masses_by_direction_mₑ": {"at 7° from c": 3.7, "along b": 5.6, "at 7° from the normal to the bc plane": 20}, "hole_mass_within_layers_mₑ": 5.4, "hole_density_of_states_mass_mₑ": 7.5, "effective_density_of_valence_states_at_300_K_per_cm3": 5.1e+20, "valence_top_at": "zone-boundary point k = (0, 0, 0.5)", "distance_to_the_next_valence_band_of_its_spin_eV": 0.19, "distance_to_the_valence_top_of_the_other_spin_eV": 0.0}, "ground_state": {"method": "r²SCAN+rVV10", "program": "dft", "energy_above_hull_meV_per_atom": 149, "magnetic_order": "ferromagnetic", "kind_of_order_is_decided_in_this_method": false}, "notes_on_the_results": {"notes": ["HSE06 puts the valence top near k = (0.25, 0, −0.38), so the holes' masses may differ from these.", "The gap of these bands, 0.58 eV, is well under HSE06's, 1.19, so their edges may be other states than the real ones, or have other shapes.", "The remaining notes are on the crystal's structure and ground state.", "The crystal's relaxation moved far from the starting structure.", "The magnetic order is undecided, since the lowest states are too close to rank with confidence."], "on_the_method": {"known_error": "We have no test on magnets or on bands as narrow as its electrons' and holes', whose masses depend strongly on the functional, and whose real carriers often hop as small polarons."}}, "run_times": {"this_property": ["r²SCAN+rVV10 single point with band energies, 6 runs (12 atoms, 120 k-points, spin-polarised): from 20 s (bands at 1 k-point) to 81 s (bands at 283 k-points) on 16 vCPUs, summing to 4.2 min.", "BoltzTraP2, band interpolation and Boltzmann transport (12 atoms, 12 bands, 342 irreducible k-points): 6 s on 4 vCPUs (AMD EPYC).", "Together these used 67 vCPU-minutes."]}}